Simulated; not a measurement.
{"reaction": "[VO(OH)₃] + C₆H₈O₇ ⇌ [VO(C₆H₆O₇)(OH)(H₂O)] + H₂O", "what": "Exchange of hydroxide, oxide or water for C₆H₈O₇, to give V(V) with 1 × citrate, at a net charge of 0", "ligand": {"name": "citrate", "as_a_neutral_molecule": "C₆H₈O₇", "SMILES_without_its_movable_protons,_and_with_its_donors_numbered": "[O-:1]C(CC([O-:4])=[O:5])(CC([O-:6])=[O:7])C([O-:2])=[O:3]"}, "about": "An equilibrium in water at 25 °C and infinite dilution, of the sort that decides what wet etches, cleans and polishes dissolve and keep in solution. A complex here has one central atom, and is given in its lowest form found, with whatever number of bound waters that has. Ions and ligands are crossed to fill series, so many of these species would really precipitate, polymerise or react further, or form too slowly to be seen, and none of that is considered.", "series": ["Exchange of hydroxide, oxide or water for C₆H₈O₇, to give M(V) with 1 × citrate, at a net charge of 0", "Exchange of hydroxide, oxide or water for L, with a charge of 0, to give V(V) with 1 × L, at a net charge of 0", "Exchange of hydroxide, oxide or water for C₆H₈O₇, to give V(V) with n × citrate, at a net charge of 0", "Exchange of hydroxide, oxide or water for C₆H₈O₇, to give V(V) with 1 × citrate, at a net charge of q"], "method": {"solvent": "There are two models of the water, both inside a continuum. The fuller one gives each solute 12 explicit outer waters, beyond any that are bound to its centre. The other has no outer waters. The continuum has no hydrogen bonds, and hydrates small or highly charged ions too weakly, so without outer waters a reaction that neutralises charge is often too favourable by many powers of ten.", "structures": "The learned potential OrbMol-v2, with a cheap continuum and corrections from DFT, searched the number of bound waters, the donors, the protons' places, the shape and the conformation. The lowest forms were then relaxed in B3LYP-D4 by PySCF, in C-PCM water with SMD's radii, with def2-SVP on H to F, def2-TZVP on heavier atoms (less the main groups' f functions), and diffuse functions on N, chalcogens and halogens. They were ranked by their free energy in ωB97M-V, the main method, less 8 kJ/mol for each bound water, which is our estimate of its gain from outer waters. The lowest was given outer waters, as were any close second and any likely form with one or two more bound waters, which may last only among outer ones. The lowest of those was then taken, by that method and the potential's vibrations, or by DFT's own where those were in doubt. It's used in every method. The model with no outer waters uses the form from which that cluster was begun, which needn't be its own lowest. Except under its clusters, a species is described below as it is with no outer waters.", "outer_waters": "The learned potential searched about 250 arrangements of the outer waters on that form, and B3LYP-D4 relaxed the whole of the likeliest cluster in which the solute keeps its protons and ligands. Its vibrations are from one-sided differences of DFT's forces, less the potential's estimate of their anharmonic error. A solute X has the chemical potential of X(H₂O)₁₂, less that of (H₂O)₁₂ at a twelfth of the liquid's concentration. One minimum so stands for the liquid's many arrangements. Bound waters may come off as it relaxes, which leaves more than 12 outer ones, and those further ones are subtracted at water's own chemical potential. The solute's conformation isn't searched again among the waters, so it may keep an inner hydrogen bond that they would really open. A free ligand, or an ion with only water's ligands, usually has the mean of two or three independent searches. Any CCSD(T) value with outer waters is ωB97M-V's, plus what CCSD(T) changes in the reaction without them, in which each proton is for this counted as H₃O⁺ less H₂O. There is none if a species has another form among the waters.", "free_energies": "All methods share the terms for nuclear motion: a rigid rotor with B3LYP-D4's unscaled harmonic vibrations, from differences of its forces, with Grimme's free-rotor entropy for modes under about 100 cm⁻¹. Small imaginary wavenumbers, which waters' nearly free turns often give, count as real. The terms include the spin's multiplicity and the symmetry number, which for a complex and its clusters is that of its donors on the nearest ideal polyhedron, halved if it's chiral and its ligand isn't. A linear complex has the whole molecule's, if that is larger. Other forms, conformers and orbital degeneracy aren't counted. Solutes are at 1 mol/L, and water is the pure liquid.", "stand_ins": "So it searched again, with a closed-shell element standing in for the centre, for the outer waters of [VO(OH)₃], and for the outer waters of [VO(C₆H₆O₇)(OH)(H₂O)]. DFT relaxed both results with the real element, and the second was taken if it was clearly lower or a new form.", "open_forms": "Where one of the free ligand's lowest forms was closed by a hydrogen bond from an acidic OH, its open conformers were searched too, and the lowest was also given outer waters, unless it lay far higher.", "energies": "Final energies are single points by PySCF, in the def2-TZVPD basis with density fitting, in SMD's continuum of water at 25 °C, with SMD18's radii for Br and I and at least 2 Å for each metal. Elements past Kr have def2's scalar-relativistic core potentials, and there is no other relativity, no spin–orbit coupling and no counterpoise correction. The second continuum is C-PCM, with 1.2 times the van der Waals radii (1.32 Å for H, and at least 2.4 Å for metals) and no surface tensions. The values in a vacuum are on the same structures. There most ions with two or more negative charges don't bind their last electrons, which only the basis holds in.", "water": "With outer waters, a water molecule's chemical potential is the step from (H₂O)₁₂ to (H₂O)₁₃, by the means of about 16 searches of each. Without them, it's that of one molecule in the continuum, at 55.34 mol/L.", "properties": "Charges, spins and Wiberg's bond orders are of ωB97M-V's orbitals in SMD, in intrinsic atomic orbitals that are built on the free atoms' Hartree–Fock orbitals. The frontier levels are that calculation's too, where the lowest empty one is often a diffuse state, and the dipole is about the centre of mass.", "tests": "Of 464 species that were searched again with twice the starts, 13 came out over 14 kJ/mol lower with outer waters, which is 2.5 powers of ten in a constant, and 13 as much higher. The largest fall was 25 kJ/mol. Of 925 searches of outer waters on ions that had several, 1 ended over 25 kJ/mol above their middle one, or the lower of two. Such a stray is left out, but wouldn't be noticed in a complex with a ligand, which nearly always has only one. In 189 reactions with no outer waters, ωB97M-V/def2-QZVPPD was 2.9 kJ/mol from the main method on average (4.2% of their free energies' mean size). In 189 reactions with no outer waters, ωB97M-V by Psi4 was 0.9 kJ/mol from the main method on average (1.3% of their free energies' mean size).", "runs": "The runs below include those on rival forms, whose warnings needn't apply to the forms that are used."}, "results": [{"model": "with 12 outer waters", "equation": "[VO(OH)₃] + C₆H₈O₇ ⇌ [VO(C₆H₆O₇)(OH)(H₂O)] + H₂O", "known_error": "We found too few measured constants of this sort to check it. As a rough guide, this is the check of our binding constants. Against 553 binding constants that were measured, or follow from measured constants, ωB97M-V's values with 12 outer waters were 2.5 powers of ten off on average (50% of their mean size), with a mean error of +1.8.", "scatter": "Independent searches of one solute's outer waters scatter by about 6 kJ/mol, which here is a standard deviation of about 1.4 in the value.", "log₁₀ K of exchange": {"ωB97M-V": 4.4, "PBE0-D3(BJ)": 2.4, "r²SCAN-D4": 4.0}, "agreement": "The 3 methods agree in sign, and span 2.0, or 45% of ωB97M-V's value. They share the structures and the model of the water, whose errors aren't in that spread."}, {"model": "with no outer waters", "equation": "[VO(OH)₃] + C₆H₈O₇ ⇌ [VO(C₆H₆O₇)(OH)(H₂O)] + H₂O", "known_error": "We found too few measured constants of this sort to check it. As a rough guide, this is the check of our binding constants. Against 553 binding constants that were measured, or follow from measured constants, ωB97M-V's values with no outer waters were 9.3 powers of ten off on average (185% of their mean size), with a mean error of +9.3.", "log₁₀ K of exchange": {"ωB97M-V": 0.1, "PBE0-D3(BJ)": 0.0, "r²SCAN-D4": 2.3, "LC-ωPBE-D3(BJ)": 0.4}, "agreement": "The 4 methods agree in sign, and span 2.3. They share the structures and the model of the water, whose errors aren't in that spread.", "in_another_continuum": {"ωB97M-V in C-PCM": -0.7}}], "free_energy's_parts_kJ_per_mol": {"ωB97M-V energy in a vacuum": 42.3, "ωB97M-V SMD solvation": -69.8, "B3LYP-D4 nuclear motion, with spin and symmetry": 26.7, "total with no outer waters": -0.8, "ωB97M-V change to the model with outer waters": -24.5, "total with 12 outer waters": -25.3}, "species": [{"species": "[VO(OH)₃]", "spin": "singlet", "coordination_number": 4, "shape": "tetrahedral", "bonds_to_the_centre": [{"donor": "O", "B3LYP-D4_lengths_Å": [1.574], "ωB97M-V_bond_orders": [2.01]}, {"donor": "OH", "B3LYP-D4_lengths_Å": [1.775, 1.775, 1.775], "ωB97M-V_bond_orders": [0.94, 0.94, 0.94]}], "ωB97M-V_charges_e": {"V": 1.52, "OH, on average": -0.34, "O": -0.51}, "most_positive_proton": {"on": "O", "ωB97M-V_charge_e": 0.428, "B3LYP-D4_bond_length_Å": 0.973}, "ωB97M-V_levels_eV": {"highest filled": -11.411, "lowest empty": -0.117}, "ωB97M-V_dipole_D": 2.32, "ωB97M-V_SMD_solvation_energy_kJ_per_mol": -60.7, "B3LYP-D4_zero_point_energy_kJ_per_mol": 111.6, "symmetry_number": 3, "searched": {"relaxations by the learned potential": 264, "constitutions ranked by DFT": 13, "forms that DFT began to relax": 6}, "other_forms": [{"form": "[VO(OH)₃(H₂O)]", "spin": "singlet", "shape": "trigonal bipyramidal", "donors": {"OH": 3, "O": 1, "H₂O": 1}, "free_energy_above_it_with_no_outer_waters_kJ_per_mol": {"ωB97M-V": 16.4, "PBE0-D3(BJ)": 20.6, "r²SCAN-D4": 14.8, "LC-ωPBE-D3(BJ)": 21.4}}], "its_clusters_with_outer_waters": [{"hydrogen_bonds_given_to_the_outer_waters": 3, "hydrogen_bonds_taken_from_them": 4, "ωB97M-V_charge_on_them_e": 0.18, "B3LYP-D4_bonds_to_the_centre_Å": {"O": [1.592], "OH": [1.748, 1.755, 1.789]}, "ωB97M-V_chemical_potential_less_that_with_no_outer_waters_kJ_per_mol": 8.9}, {"hydrogen_bonds_given_to_the_outer_waters": 3, "hydrogen_bonds_taken_from_them": 4, "ωB97M-V_charge_on_them_e": 0.18, "B3LYP-D4_bonds_to_the_centre_Å": {"O": [1.594], "OH": [1.754, 1.756, 1.773]}, "ωB97M-V_chemical_potential_less_that_with_no_outer_waters_kJ_per_mol": 7.7}]}, {"species": "C₆H₈O₇", "spin": "singlet", "the_ligands'_movable_protons_are_on": {"alcohol O": 1, "carboxyl O (like atom 4)": 2, "carboxyl O (like atom 2)": 1}, "most_positive_proton": {"on": "O", "ωB97M-V_charge_e": 0.437, "B3LYP-D4_bond_length_Å": 0.977}, "ωB97M-V_most_negative_donor's_charge_e": -0.63, "ωB97M-V_levels_eV": {"highest filled": -10.718, "lowest empty": 0.805}, "ωB97M-V_dipole_D": 6.27, "ωB97M-V_SMD_solvation_energy_kJ_per_mol": -93.7, "B3LYP-D4_zero_point_energy_kJ_per_mol": 398.0, "symmetry_number": 1, "searched": {"relaxations by the learned potential": 528, "constitutions ranked by DFT": 5, "forms that DFT began to relax": 12}, "other_forms": [{"form": "C₆H₈O₇", "spin": "singlet", "the_ligands'_movable_protons_are_on": {"alcohol O": 1, "carboxyl O (like atom 4)": 2, "carboxyl O (like atom 2)": 1}, "conformation": "closed by a hydrogen bond from an acidic OH to another of its oxygens", "free_energy_above_it_with_no_outer_waters_kJ_per_mol": {"ωB97M-V": 4.2, "PBE0-D3(BJ)": 1.1, "r²SCAN-D4": 2.1, "LC-ωPBE-D3(BJ)": 2.2}}], "forms_compared_with_outer_waters": {"about": "Each is from its own search, and as DFT left it. Their free energies are by ωB97M-V and the learned potential's vibrations, and are unsure by about 10 kJ/mol. ", "forms": [{"form": "C₆H₈O₇", "spin": "singlet", "the_ligands'_movable_protons_are_on": {"alcohol O": 1, "carboxyl O (like atom 4)": 2, "carboxyl O (like atom 2)": 1}, "free_energy_kJ_per_mol": 0}, {"form": "C₆H₈O₇", "spin": "singlet", "the_ligands'_movable_protons_are_on": {"alcohol O": 1, "carboxyl O (like atom 4)": 2, "carboxyl O (like atom 2)": 1}, "conformation": "closed by a hydrogen bond from an acidic OH to another of its oxygens", "free_energy_kJ_per_mol": 3}]}, "its_clusters_with_outer_waters": [{"hydrogen_bonds_given_to_the_outer_waters": 3, "hydrogen_bonds_taken_from_them": 6, "ωB97M-V_charge_on_them_e": 0.13, "ωB97M-V_chemical_potential_less_that_with_no_outer_waters_kJ_per_mol": -11.0}, {"hydrogen_bonds_given_to_the_outer_waters": 3, "hydrogen_bonds_taken_from_them": 5, "ωB97M-V_charge_on_them_e": 0.15, "ωB97M-V_chemical_potential_less_that_with_no_outer_waters_kJ_per_mol": -15.3}, {"hydrogen_bonds_given_to_the_outer_waters": 3, "hydrogen_bonds_taken_from_them": 6, "ωB97M-V_charge_on_them_e": 0.14, "ωB97M-V_chemical_potential_less_that_with_no_outer_waters_kJ_per_mol": -0.6}]}, {"species": "[VO(C₆H₆O₇)(OH)(H₂O)]", "spin": "singlet", "coordination_number": 6, "shape": "distorted octahedral", "opposite_each_other": ["H₂O and alcohol O of C₆H₆O₇", "O and carboxyl O (like atom 4) of C₆H₆O₇", "OH and carboxyl O (like atom 2) of C₆H₆O₇"], "bonds_to_the_centre": [{"donor": "alcohol O of C₆H₆O₇", "B3LYP-D4_lengths_Å": [1.809], "ωB97M-V_bond_orders": [0.86]}, {"donor": "carboxyl O (like atom 2) of C₆H₆O₇", "B3LYP-D4_lengths_Å": [1.968], "ωB97M-V_bond_orders": [0.47]}, {"donor": "carboxyl O (like atom 4) of C₆H₆O₇", "B3LYP-D4_lengths_Å": [2.537], "ωB97M-V_bond_orders": [0.09]}, {"donor": "O", "B3LYP-D4_lengths_Å": [1.576], "ωB97M-V_bond_orders": [2.06]}, {"donor": "OH", "B3LYP-D4_lengths_Å": [1.795], "ωB97M-V_bond_orders": [0.96]}, {"donor": "H₂O", "B3LYP-D4_lengths_Å": [2.076], "ωB97M-V_bond_orders": [0.33]}], "ωB97M-V_charges_e": {"V": 1.47, "C₆H₆O₇": -0.92, "OH": -0.32, "H₂O": 0.21, "O": -0.44}, "the_ligands'_movable_protons_are_on": {"carboxyl O (like atom 4)": 2}, "most_positive_proton": {"on": "O", "ωB97M-V_charge_e": 0.45, "B3LYP-D4_bond_length_Å": 0.973}, "ωB97M-V_levels_eV": {"highest filled": -10.221, "lowest empty": -0.941}, "ωB97M-V_dipole_D": 15.31, "ωB97M-V_SMD_solvation_energy_kJ_per_mol": -193.4, "B3LYP-D4_zero_point_energy_kJ_per_mol": 454.2, "symmetry_number": 0.5, "searched": {"relaxations by the learned potential": 308, "constitutions ranked by DFT": 32, "forms that DFT began to relax": 9}, "other_forms": [{"form": "[VO(C₆H₇O₇)(OH)₂]", "spin": "singlet", "shape": "octahedral", "donors": {"alcohol OH of C₆H₇O₇": 1, "carboxyl O (like atom 4) of C₆H₇O₇": 1, "carboxyl O (like atom 2) of C₆H₇O₇": 1, "OH": 2, "O": 1}, "the_ligands'_movable_protons_are_on": {"alcohol O, bound to the centre": 1, "carboxyl O (like atom 4)": 2}, "free_energy_above_it_with_no_outer_waters_kJ_per_mol": {"ωB97M-V": 7.6, "PBE0-D3(BJ)": 10.0, "r²SCAN-D4": 12.9, "LC-ωPBE-D3(BJ)": 6.7}}, {"form": "[VO(C₆H₆O₇)(OH)(H₂O)]", "spin": "singlet", "shape": "octahedral", "donors": {"alcohol O of C₆H₆O₇": 1, "carboxyl O (like atom 4) of C₆H₆O₇": 1, "carboxyl O (like atom 2) of C₆H₆O₇": 1, "OH": 1, "H₂O": 1, "O": 1}, "the_ligands'_movable_protons_are_on": {"carboxyl O (like atom 4)": 1, "carboxyl O (like atom 2)": 1}, "free_energy_above_it_with_no_outer_waters_kJ_per_mol": {"ωB97M-V": 11.8, "PBE0-D3(BJ)": 11.3, "r²SCAN-D4": 12.4, "LC-ωPBE-D3(BJ)": 12.2}}], "B3LYP-D4_harmonic_wavenumbers_cm⁻¹": "40i 62 63 72 102 108 129 144 150 179 200 220 230 255 265 272 283 299 314 360 376 403 454 457 486 494 500 537 557 575 597 639 664 687 694 703 712 749 818 852 895 929 934 949 1050 1074 1091 1159 1182 1208 1221 1260 1266 1282 1331 1373 1380 1402 1409 1561 1714 1746 1776 3060 3064 3114 3118 3718 3721 3728 3729 3800", "B3LYP-D4_atoms_Å": "V 0.000 0.000 0.000; O 1.714 0.426 0.389; C 2.103 1.779 0.448; C 2.660 2.243 -0.910; C 1.726 2.018 -2.072; O 0.660 1.424 -1.993; O 2.104 2.489 -3.253; C 3.182 1.966 1.515; C 2.743 1.576 2.908; O 1.586 1.455 3.256; O 3.718 1.392 3.804; C 0.808 2.573 0.777; O -0.261 1.843 0.638; O 0.813 3.757 1.076; H 2.926 3.311 -0.869; H 3.592 1.693 -1.123; H 4.076 1.390 1.232; H 3.486 3.025 1.553; O 0.179 -1.199 -1.324; O -1.870 0.479 -0.763; O -0.456 -0.915 1.200; H 2.958 2.956 -3.215; H 4.604 1.502 3.414; H 0.449 -0.816 -2.178; H -2.074 0.122 -1.645; H -2.067 1.432 -0.787", "forms_compared_with_outer_waters": {"about": "Each is from its own search, and as DFT left it. Their free energies are by ωB97M-V and the learned potential's vibrations, and are unsure by about 10 kJ/mol. ", "forms": [{"form": "[VO(C₆H₆O₇)(OH)(H₂O)]", "spin": "singlet", "shape": "octahedral", "donors": {"alcohol O of C₆H₆O₇": 1, "carboxyl O (like atom 4) of C₆H₆O₇": 1, "carboxyl O (like atom 2) of C₆H₆O₇": 1, "OH": 1, "H₂O": 1, "O": 1}, "the_ligands'_movable_protons_are_on": {"carboxyl O (like atom 4)": 2}, "free_energy_kJ_per_mol": 0}, {"form": "[VO(C₆H₇O₇)(OH)₂]", "spin": "singlet", "shape": "octahedral", "donors": {"alcohol OH of C₆H₇O₇": 1, "carboxyl O (like atom 4) of C₆H₇O₇": 1, "carboxyl O (like atom 2) of C₆H₇O₇": 1, "OH": 2, "O": 1}, "the_ligands'_movable_protons_are_on": {"alcohol O, bound to the centre": 1, "carboxyl O (like atom 4)": 2}, "free_energy_kJ_per_mol": 8}]}, "its_clusters_with_outer_waters": [{"hydrogen_bonds_given_to_the_outer_waters": 5, "hydrogen_bonds_taken_from_them": 7, "ωB97M-V_charge_on_them_e": 0.25, "B3LYP-D4_bonds_to_the_centre_Å": {"alcohol O of C₆H₆O₇": [1.836], "carboxyl O (like atom 2) of C₆H₆O₇": [2.005], "carboxyl O (like atom 4) of C₆H₆O₇": [2.468], "O": [1.583], "OH": [1.785], "H₂O": [1.988]}, "ωB97M-V_chemical_potential_less_that_with_no_outer_waters_kJ_per_mol": -34.2}], "the_first_cluster's_B3LYP-D4_atoms_Å": "V 0.000 0.000 0.000; O 1.760 0.442 0.286; C 2.196 1.766 0.087; C 2.736 1.949 -1.340; C 1.668 1.708 -2.379; O 0.656 1.062 -2.129; O 1.840 2.188 -3.592; C 3.286 2.099 1.118; C 2.792 1.780 2.516; O 1.892 2.438 3.032; O 3.321 0.768 3.163; C 0.933 2.649 0.255; O -0.149 1.963 0.384; O 0.973 3.880 0.188; H 3.179 2.944 -1.454; H 3.538 1.213 -1.512; H 4.193 1.534 0.870; H 3.514 3.173 1.068; O 0.148 -1.422 -1.070; O -1.813 0.397 -0.712; O -0.387 -0.682 1.375; H 2.604 2.864 -3.682; H 4.011 0.222 2.641; H 0.064 -1.306 -2.052; H -2.252 -0.378 -1.184; H -1.932 1.197 -1.342; O -2.898 -1.504 -2.171; H -2.919 -2.376 -1.747; H -2.145 -1.545 -2.809; O 3.645 -1.531 -0.211; H 3.098 -2.349 -0.186; H 2.979 -0.815 -0.117; O -0.325 0.864 3.891; H 0.446 1.434 3.696; H -0.416 0.320 3.088; O 0.441 5.443 -3.549; H 1.209 5.505 -2.935; H 0.613 4.641 -4.067; O 2.484 5.416 -1.659; H 2.067 4.891 -0.940; H 2.780 6.243 -1.249; O -0.802 1.374 -4.652; H 0.093 1.748 -4.545; H -1.066 1.574 -5.563; O -1.241 4.654 -1.487; H -0.572 4.442 -0.805; H -0.704 4.971 -2.252; O 1.702 -3.545 -0.197; H 1.765 -4.213 -0.897; H 1.067 -2.875 -0.540; O -0.621 -1.238 -3.694; H -0.662 -0.344 -4.111; H -0.337 -1.848 -4.391; O -2.254 2.294 -2.387; H -1.872 3.156 -2.074; H -1.761 2.057 -3.203; O 5.032 -0.733 1.947; H 4.560 -1.137 1.167; H 5.260 -1.473 2.530; O 3.635 4.034 -3.778; H 3.342 4.623 -3.043; H 3.491 4.545 -4.590"}], "run_times": ["a search by a learned potential (OrbMol-v2, with a cheap continuum), with single points by B3LYP-D4 in C-PCM water in PySCF, 2 runs (3 to 14 atoms): 18 to 107 s each on 8 vCPUs (AMD EPYC).", "relaxation of the likeliest forms by B3LYP-D4 in C-PCM water, in PySCF, 2 runs (3 to 11 atoms): 17 to 209 s each on 4 vCPUs (AMD EPYC).", "a search by a learned potential (OrbMol-v2, with a cheap continuum), with single points and forces by B3LYP-D4 in C-PCM water in PySCF (17 atoms): 186 s on 8 vCPUs (Intel Xeon).", "vibrations by B3LYP-D4 in C-PCM water, in PySCF, 3 runs (3 to 11 atoms): 5 to 234 s each on 4 vCPUs (AMD EPYC, Intel Xeon).", "def2-TZVPD single points in PySCF, in four functionals in SMD water, and in ωB97M-V also in C-PCM and a vacuum, 12 runs (3 to 21 atoms): 11 to 1,113 s each on 4 vCPUs (AMD EPYC, Intel Xeon).", "a search for forms with more bound waters by a learned potential (OrbMol-v2, with a cheap continuum), with single points by B3LYP-D4 in C-PCM water in PySCF, 2 runs (17 to 29 atoms): 71 to 157 s each on 8 vCPUs (AMD EPYC).", "a search of outer waters by a learned potential (OrbMol-v2, with a cheap continuum), 12 runs (44 to 62 atoms): 428 to 1,863 s each on 32 vCPUs (AMD EPYC, Intel Xeon).", "relaxation with outer waters by B3LYP-D4 in C-PCM water, in PySCF, 14 runs (44 to 57 atoms): 418 to 1,266 s each on 16 vCPUs (AMD EPYC, Intel Xeon).", "a search of outer waters by a learned potential (OrbMol-v2, with a cheap continuum), with a closed-shell stand-in for the centre, 6 runs (44 to 62 atoms): 882 to 1,896 s each on 32 vCPUs (AMD EPYC).", "def2-TZVPD single points in PySCF, in three functionals in SMD water, 4 runs (44 to 47 atoms): 749 to 1,018 s each on 16 vCPUs (AMD EPYC, Intel Xeon).", "vibrations with outer waters by B3LYP-D4 in C-PCM water, in PySCF, 15 runs (44 to 62 atoms): 1,590 to 7,074 s each on 32 vCPUs (AMD EPYC, Intel Xeon).", "a search by a learned potential (OrbMol-v2, with a cheap continuum), with single points by B3LYP-D4 in C-PCM water in PySCF (21 atoms): 308 s on 16 vCPUs (AMD EPYC).", "relaxation of the likeliest forms by B3LYP-D4 in C-PCM water, in PySCF, 2 runs (21 atoms): 449 to 549 s each on 8 vCPUs (AMD EPYC).", "a search by a learned potential (OrbMol-v2, with a cheap continuum), with single points and forces by B3LYP-D4 in C-PCM water in PySCF, 2 runs (21 to 32 atoms): 368 to 1,100 s each on 16 vCPUs (AMD EPYC, Intel Xeon).", "vibrations by B3LYP-D4 in C-PCM water, in PySCF, 5 runs (21 to 26 atoms): 385 to 1,769 s each on 16 vCPUs (AMD EPYC).", "def2-TZVPD single points in PySCF, in three functionals in SMD water, 8 runs (57 to 62 atoms): 830 to 2,195 s each on 32 vCPUs (AMD EPYC, Intel Xeon).", "relaxation of the likeliest forms by B3LYP-D4 in C-PCM water, in PySCF (29 atoms): 833 s on 16 vCPUs (AMD EPYC).", "def2-TZVPD single points in PySCF, in four functionals in SMD water, and in ωB97M-V also in C-PCM and a vacuum, 4 runs (26 atoms): 1,238 to 1,497 s each on 8 vCPUs (AMD EPYC).", "relaxation with outer waters by B3LYP-D4 in C-PCM water, in PySCF, 4 runs (62 atoms): 1,413 to 3,864 s each on 32 vCPUs (AMD EPYC)."]}